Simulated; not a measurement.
{"formula": "BaGeV2O8", "space_group": "C2/m", "property": "relaxed structure and formation energy", "method": {"name": "r²SCAN", "program": "dft", "known_error": "On oxides and halides in our tests, it missed measured formation enthalpies by 0.07 eV per atom and volumes by 1% on average. Its competing phases and elements may have used any of our builds. Put on one zero, their energies agreed within 0.13 meV per atom in nine of ten, but about one magnetic run in fifty ended in another state."}, "notes": ["The hull is built from a list of measured and predicted phases of these elements, in the same method. Most of those were relaxed by a learned potential and then loosely by DFT, which in a few left the potential's cell as it was.", "In our tests the cohesive energies of 22 transition metals missed by 0.4 eV per atom on average, and a compound carries its elements' errors in proportion.", "A label such as O1 counts that element's sites, in the structure's order.", "The formation energy is relative to bcc Ba, diamond Ge, bcc V and O₂ molecules.", "Our list of phases has no other structure of this formula, so none was compared.", "In our tests on thirteen oxides of pentavalent V, the gap in r²SCAN was from 13% narrower than the measured one to 30% wider, and more often wider."], "caution": "Some of these results are doubtful; see the notes after them.", "values": {"formation_energy_eV_per_atom": -2.592, "energy_above_hull_meV_per_atom": 0, "cohesive_energy_eV_per_atom": 5.76, "band_gap_eV": 3.49, "gap_is_direct": false, "least_direct_gap_eV": 3.79, "density_g_per_cm3": 4.15, "volume_Å3_per_atom": 14.66, "magnetic_order": "none", "dimensions_of_bonding": 3, "is_polar": false, "nearest_neighbours_Å": {"V–O": 1.66, "Ge–O": 1.86, "Ba–O": 2.75}, "neighbours": {"Ba": "10 O (4 at 2.75, 2 at 2.83 and 4 at 3.21 Å)", "Ge": "6 O (2 at 1.86 and 4 at 1.88 Å) [GeO₆ octahedron]", "V": "4 O (1 at 1.66, 1 at 1.69 and 2 at 1.75 Å) [VO₄ tetrahedron, angles 106 to 113°]", "O1": "1 V at 1.69 Å and 1 Ge at 1.86 Å (V–O–Ge 147°)", "O2": "1 V at 1.66 Å and 3 Ba (1 at 2.83 and 2 at 3.21 Å)", "O3": "1 V at 1.75 Å, 1 Ge at 1.88 Å (V–O–Ge 135°) and 1 Ba at 2.75 Å"}, "shortest_distances_of_other_pairs_Å": {"Ge–V": 3.35, "Ba–V": 3.67, "Ba–Ge": 3.79, "V–V": 3.86}, "lowest_mixture_of_other_formulas": [{"formula": "BaV2O6", "space_group": "C222", "share_of_atoms": 0.75, "formation_energy_eV_per_atom": -2.843, "structure_is_from": "the Materials Project"}, {"formula": "GeO2", "space_group": "P4_2/mnm", "share_of_atoms": 0.25, "formation_energy_eV_per_atom": -1.818, "structure_is_from": "the Materials Project"}], "energy_above_that_mixture_meV_per_atom": -5}, "structure": {"cell": {"a": 8.5, "b": 5.482, "c": 7.571, "beta": 94.2}, "sites": [["Ba", "2a", 0, 0, 0], ["Ge", "2c", 0, 0, 0.5], ["V", "4i", 0.3715, 0, 0.7001], ["O", "4i", 0.2184, 0, 0.5456], ["O", "4i", 0.3163, 0, 0.9055], ["O", "8j", 0.0156, 0.2366, 0.3216]], "relaxed_in": "r²SCAN", "before_relaxation": {"source": "a calculated one, made by putting other elements into a structure from the Materials Project or the Crystallography Open Database and relaxing it with the learned potential PET-OMat", "space_group": "C2/m", "cell": {"a": 8.788, "b": 5.558, "c": 7.679, "beta": 92.88}, "sites": [["Ba", "2a", 0, 0, 0], ["Ge", "2c", 0, 0, 0.5], ["V", "4i", 0.3644, 0, 0.7014], ["O", "4i", 0.2117, 0, 0.5524], ["O", "4i", 0.3107, 0, 0.9096], ["O", "8j", 0.0236, 0.2357, 0.3215]]}}, "notes_on_the_results": {"notes": ["A learned potential took the relaxation's first steps, and DFT finished it. Its relaxation looked for no distortion of lower symmetry, except any that an order of spins or orbitals brings. A separate calculation of its harmonic phonons, in the same method, gave an imaginary mode. That may mean that the crystal would distort at 0 K. These values are for the structure as given.", "Through its 10 O, Ba shares edges with 6 Ba, 2 Ge and 4 V, and corners with 2 V. Through its 6 O, Ge shares edges with 2 Ba, and corners with 6 V. Through its 4 O, V shares edges with 2 Ba, and corners with 1 Ba and 3 Ge.", "The relaxed crystal is itself among the listed phases, one from OQMD.", "No moments survive from a start with parallel spins.", "The band gap is indirect, from the zone-boundary point k = (0, 0, 0.5) to a point near k = (0, 0.63, 0). The least direct gap lies at a point near k = (0.07, 0, −0.29). Here k is in the reciprocal axes of the conventional cell."]}, "run_times": {"relaxation_and_ground_state": ["The learned potential PET-OMat, first guess at the structure, which DFT may not use (12 atoms): 12 s on 4 vCPUs (AMD EPYC).", "r²SCAN single point, 2 runs (12 atoms): 11 s (48 k-points, spin-polarised) and 21 s (240 k-points) on 4 vCPUs (AMD EPYC).", "r²SCAN relaxation (12 atoms, 48 k-points, 8 steps): 14 s on 4 vCPUs (AMD EPYC).", "r²SCAN single point with band energies (12 atoms, 63 k-points, bands at 116 k-points): 7 s on 16 vCPUs (AMD EPYC).", "r²SCAN single point with band energies, 2 runs (12 atoms, 63 k-points): 12 s (bands at 56 k-points) and 14 s (bands at 20 k-points) on 4 vCPUs (AMD EPYC).", "Together these used 7.5 vCPU-minutes."]}}